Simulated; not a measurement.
{"material": "amorphous SiO₂/largely crystalline HfO₂ with an oxide layer of 50% Li and 50% Nb", "family": "dipole layers between amorphous silica and largely crystalline hafnia", "design": {"dopant": "Li", "codopant": "Nb", "share": 50}, "added_cations_1e14_per_cm2": {"Li": 3.63, "Nb": 3.63}, "method": "Learned potentials made this structure. NEP89 quenched the two films, and PET-MAD relaxed them, and then, with every mass set to 25 u, melted the middle of the stack at 5000 K, held it at 3200 K for 4.5 ps, cooled it to 1400 K in 9 ps and then to 100 K, and relaxed it. r²SCAN at 500 eV (PAW, Γ point, dipole correction) then relaxed it for up to 12 steps, towards 0.12 eV/Å. Atoms tagged 0 stayed where the potentials put them, and those tagged 2 moved as one body. The undoped stacks' and crystalline oxides' values were calculated beforehand in the DFT code, with the same PAW files. A threshold shift is the vacuum step of a blank, which is the same stack with a layer of HfO₂, less this stack's.", "check_against_measurements": "This method missed its check: for six elements, differences between mean shifts were 0.32 V off, where 0.25 was allowed and predicting no change gives 0.44. That supports a large change's direction, and not its size. The other quantities are unchecked. No measured shift was compared for Li. No measured shift was compared for Nb.", "limits": "There is no silicon channel, gate metal or fixed charge, and the layer was put at the interface by hand. The potentials have no explicit long-range electrostatics. PET-MAD's energies favour large dipoles more than r²SCAN's do, so it probably exaggerates differences between layers. The slab's free faces can set its gap. The melt's height is fixed by an assumed volume for each oxide, which the added thickness mostly repeats.", "note": "This is one small glass. Its step scatters from glass to glass by 0.6 to 1.2 V, depending on the layer, so only the mean of many is a prediction. A state's shares are as the DFT code divides it among the atoms, and another division would give other shares.", "zero_of_the_shifts": "The blank only adds HfO₂ to HfO₂, which should shift nothing, yet its vacuum step lies 0.26 ± 0.05 V from that of the stack with no layer, for an unknown cause. So the zero of these shifts is unsure by about that much, and those from the blank were mostly more negative than the measured ones.", "threshold_shift_of_all_cells_V": {"mean": -0.575, "standard_error": 0.079, "cells": 125, "mean_from_the_stack_with_no_layer": -0.315}, "r2SCAN": {"vacuum_step_hafnia_less_silica_eV": -1.736, "slab_gap_eV": 3.501, "highest_filled_state_shares": {"O": 0.93, "Si": 0.04, "Hf": 0.0, "Nb": 0.0, "Li": 0.03}, "lowest_empty_state_shares": {"O": 0.32, "Si": 0.0, "Hf": 0.08, "Nb": 0.6, "Li": 0.0}, "threshold_shift_V": 0.046, "largest_force_left_eV_per_angstrom": 0.106, "dopants": {"Li": {"effective_coordination_number": 3.38, "oxygen_bond_angstrom": 1.989, "share_of_its_oxygens_on_Si": 0.14, "share_of_its_oxygens_on_Hf": 0.71}, "Nb": {"effective_coordination_number": 4.46, "oxygen_bond_angstrom": 1.919, "share_of_its_oxygens_on_Si": 0.16, "share_of_its_oxygens_on_Hf": 0.74}}, "Si_O_Si_bridges": 45, "oxygens_on_one_Si": 6, "O_O_bonds": 0}, "structure_from_the_learned_potentials": {"cell_angstrom": [10.5, 10.5, 29.0], "elements": "O O O O O O O O O Si O O Si Si O Si Si Si O O O O O O O Si O O O O O Si O O O O O O O O O O Si Si Si O Si O O O Si O O O Si Si O O Si Si Si O Si O Si Si O O Si O Si Si O Hf O O O O O O O Hf Hf O O O Hf Hf O Hf O O O Hf Hf O Hf O O O Hf O O O O O O Hf O O O O Hf O O Hf O Hf Hf O O O O Hf O Hf O O O O O Hf O Hf Hf O Hf Hf O Hf O Hf O O Nb Nb O Li O Nb O Nb O Li O O O O O O Li O O Li", "tags": "10010001001010111010110111011000110111100011001000000010111011111011000022212112122111212112221111111212121121222111112212211211122222122122212211111111111111111111", "positions_angstrom": [[10.405, 3.858, 11.186], [7.977, 2.748, 7.095], [0.426, 9.484, 7.677], [1.547, 8.097, 10.972], [2.584, 2.646, 5.967], [4.185, 0.449, 6.428], [9.515, 9.741, 5.49], [1.304, 5.653, 9.884], [2.039, 4.202, 7.993], [7.746, 1.691, 8.29], [1.994, 7.87, 13.64], [6.371, 1.012, 7.833], [2.386, 1.028, 9.724], [0.568, 9.525, 6.05], [3.965, 2.823, 13.261], [5.305, 5.097, 9.951], [1.81, 7.113, 12.271], [9.56, 9.828, 8.465], [6.383, 10.222, 10.392], [1.297, 8.131, 5.553], [8.981, 5.942, 10.309], [2.017, 2.333, 10.649], [8.597, 4.931, 5.853], [10.361, 9.458, 12.346], [7.564, 2.014, 9.892], [2.68, 2.133, 13.944], [0.085, 3.268, 6.465], [7.802, 2.225, 15.097], [5.72, 6.322, 10.942], [8.351, 9.051, 7.709], [9.152, 0.88, 8.294], [5.559, 10.349, 7.086], [3.272, 6.432, 11.884], [1.468, 2.957, 13.223], [2.138, 6.81, 7.729], [3.882, 0.476, 10.006], [9.672, 9.155, 9.916], [5.95, 1.762, 11.981], [10.32, 1.49, 12.091], [9.245, 4.48, 8.437], [2.243, 1.184, 8.119], [7.773, 6.522, 7.804], [10.486, 5.434, 10.826], [0.834, 2.671, 11.74], [9.147, 3.828, 6.929], [1.614, 5.299, 5.67], [5.219, 3.14, 12.325], [8.038, 7.598, 5.467], [1.598, 0.23, 5.717], [6.657, 4.666, 9.064], [1.607, 3.85, 6.475], [4.051, 5.562, 8.987], [10.165, 6.702, 6.833], [6.602, 9.758, 5.946], [7.045, 1.008, 11.084], [1.216, 6.734, 6.394], [7.801, 7.445, 14.715], [6.209, 4.008, 13.302], [4.941, 9.738, 9.881], [2.69, 1.112, 6.55], [4.687, 7.25, 11.814], [5.146, 7.697, 13.304], [9.545, 0.272, 12.804], [4.44, 8.576, 10.88], [0.482, 9.272, 10.871], [8.066, 5.465, 8.985], [4.869, 3.872, 10.921], [8.09, 0.388, 12.125], [8.619, 6.443, 6.431], [5.19, 9.317, 8.318], [2.451, 5.576, 8.741], [8.099, 9.102, 6.097], [5.571, 4.034, 21.715], [4.102, 7.534, 23.103], [2.806, 2.288, 23.478], [4.363, 6.026, 19.488], [5.248, 9.284, 23.528], [7.172, 5.773, 19.8], [4.532, 4.17, 17.924], [8.101, 4.036, 21.525], [1.274, 10.499, 10.217], [6.688, 5.784, 22.006], [1.437, 2.287, 22.003], [1.737, 2.469, 19.902], [4.089, 9.316, 15.33], [2.76, 0.492, 13.826], [1.438, 9.286, 22.0], [0.781, 5.899, 17.973], [10.499, 2.284, 23.529], [2.998, 0.598, 19.394], [6.248, 5.612, 15.852], [2.807, 9.289, 23.475], [2.805, 5.79, 23.476], [4.101, 0.534, 23.105], [8.177, 3.854, 19.41], [5.403, 2.737, 15.93], [3.147, 4.104, 19.417], [6.982, 0.885, 17.682], [1.778, 4.037, 17.813], [9.854, 4.472, 18.476], [5.721, 7.992, 15.262], [2.851, 7.536, 21.518], [1.694, 9.276, 19.874], [5.246, 5.784, 23.528], [3.955, 0.746, 17.446], [8.056, 5.787, 23.482], [6.915, 2.244, 19.862], [5.52, 2.321, 17.949], [0.321, 4.037, 21.716], [6.949, 9.231, 19.706], [0.322, 7.536, 21.715], [10.5, 9.286, 23.528], [9.352, 7.536, 23.108], [9.498, 9.433, 19.784], [7.033, 3.899, 17.786], [5.82, 5.782, 17.976], [1.991, 7.575, 17.855], [0.463, 9.219, 18.223], [4.1, 4.033, 23.106], [8.102, 0.536, 21.523], [10.116, 7.314, 18.781], [8.058, 2.288, 23.483], [8.103, 7.535, 21.524], [8.17, 0.398, 15.914], [5.151, 7.551, 17.231], [6.689, 2.286, 22.008], [1.766, 5.752, 19.835], [4.167, 9.407, 19.381], [4.22, 2.242, 19.541], [2.851, 0.536, 21.519], [5.573, 0.536, 21.716], [9.354, 0.534, 23.107], [0.323, 0.536, 21.712], [1.437, 5.787, 22.002], [3.224, 7.682, 19.44], [5.248, 2.285, 23.533], [6.689, 9.285, 22.005], [8.187, 0.424, 19.307], [5.575, 7.535, 21.715], [9.351, 4.035, 23.109], [8.057, 9.288, 23.481], [8.297, 7.709, 19.471], [2.849, 4.036, 21.521], [10.499, 5.786, 23.53], [2.904, 0.149, 15.876], [0.45, 2.562, 18.144], [9.44, 2.111, 19.32], [3.348, 9.166, 13.507], [1.419, 9.616, 16.274], [8.504, 6.318, 15.901], [9.223, 10.102, 17.466], [6.681, 3.751, 15.116], [7.752, 6.891, 17.616], [9.633, 2.965, 14.953], [8.58, 4.594, 15.209], [2.548, 2.123, 15.563], [10.371, 6.597, 16.187], [6.752, 9.617, 15.572], [10.151, 2.222, 16.601], [1.282, 0.726, 18.223], [5.571, 9.343, 18.134], [0.475, 6.145, 12.218], [9.468, 0.238, 14.397], [0.988, 8.046, 15.104]]}, "structure_after_r2SCAN": {"cell_angstrom": [10.5, 10.5, 29.0], "elements": "O O O O O O O O O Si O O Si Si O Si Si Si O O O O O O O Si O O O O O Si O O O O O O O O O O Si Si Si O Si O O O Si O O O Si Si O O Si Si Si O Si O Si Si O O Si O Si Si O Hf O O O O O O O Hf Hf O O O Hf Hf O Hf O O O Hf Hf O Hf O O O Hf O O O O O O Hf O O O O Hf O O Hf O Hf Hf O O O O Hf O Hf O O O O O Hf O Hf Hf O Hf Hf O Hf O Hf O O Nb Nb O Li O Nb O Nb O Li O O O O O O Li O O Li", "tags": "10010001001010111010110111011000110111100011001000000010111011111011000022212112122111212112221111111212121121222111112212211211122222122122212211111111111111111111", "positions_angstrom": [[10.324, 3.901, 11.097], [7.977, 2.748, 7.095], [0.426, 9.484, 7.677], [1.477, 8.049, 10.897], [2.584, 2.646, 5.967], [4.185, 0.449, 6.428], [9.515, 9.741, 5.49], [1.316, 5.648, 9.889], [2.039, 4.202, 7.993], [7.746, 1.691, 8.29], [2.01, 8.038, 13.522], [6.371, 1.012, 7.833], [2.404, 1.052, 9.712], [0.568, 9.525, 6.05], [3.961, 3.165, 13.131], [5.312, 5.128, 9.911], [1.812, 7.151, 12.237], [9.56, 9.828, 8.465], [6.34, 10.232, 10.461], [1.297, 8.131, 5.553], [8.979, 5.999, 10.286], [2.011, 2.389, 10.571], [8.597, 4.931, 5.853], [10.385, 9.507, 12.341], [7.539, 2.013, 9.893], [2.693, 2.445, 13.78], [0.085, 3.268, 6.465], [7.991, 2.683, 14.8], [5.697, 6.353, 10.915], [8.351, 9.051, 7.709], [9.152, 0.88, 8.294], [5.559, 10.349, 7.086], [3.271, 6.454, 11.89], [1.395, 3.138, 13.087], [2.138, 6.81, 7.729], [3.915, 0.548, 9.988], [9.666, 9.209, 9.932], [5.965, 1.841, 12.04], [10.333, 1.521, 11.918], [9.245, 4.48, 8.437], [2.243, 1.184, 8.119], [7.773, 6.522, 7.804], [10.479, 5.484, 10.806], [0.801, 2.743, 11.611], [9.147, 3.828, 6.929], [1.614, 5.299, 5.67], [5.263, 3.269, 12.226], [8.038, 7.598, 5.467], [1.598, 0.23, 5.717], [6.657, 4.666, 9.064], [1.607, 3.85, 6.475], [4.051, 5.562, 8.987], [10.165, 6.702, 6.833], [6.602, 9.758, 5.946], [7.01, 1.043, 11.103], [1.216, 6.734, 6.394], [7.921, 7.988, 14.383], [6.285, 4.268, 13.03], [4.923, 9.773, 9.864], [2.69, 1.112, 6.55], [4.661, 7.309, 11.757], [5.166, 7.865, 13.188], [9.576, 0.355, 12.718], [4.343, 8.587, 10.786], [0.494, 9.289, 10.857], [8.066, 5.465, 8.985], [4.879, 3.847, 10.781], [8.087, 0.438, 12.126], [8.619, 6.443, 6.431], [5.19, 9.317, 8.318], [2.451, 5.576, 8.741], [8.099, 9.102, 6.097], [5.832, 4.655, 21.364], [4.362, 8.156, 22.751], [3.066, 2.909, 23.126], [4.599, 6.546, 19.258], [5.508, 9.906, 23.177], [7.424, 6.375, 19.461], [4.75, 4.74, 17.609], [8.361, 4.657, 21.174], [1.351, 10.486, 10.244], [6.948, 6.406, 21.655], [1.698, 2.909, 21.652], [1.95, 3.072, 19.54], [4.155, 9.679, 15.123], [2.8, 0.813, 13.664], [1.699, 9.908, 21.649], [1.005, 6.514, 17.592], [10.76, 2.906, 23.178], [3.25, 1.158, 19.057], [6.41, 6.164, 15.564], [3.067, 9.91, 23.124], [3.065, 6.412, 23.125], [4.362, 1.156, 22.754], [8.455, 4.452, 19.058], [5.598, 3.274, 15.667], [3.351, 4.704, 19.081], [7.149, 1.443, 17.406], [2.022, 4.658, 17.436], [10.108, 5.075, 18.127], [5.791, 8.373, 15.068], [3.112, 8.158, 21.167], [1.947, 9.886, 19.52], [5.507, 6.405, 23.177], [4.236, 1.207, 17.16], [8.316, 6.408, 23.131], [7.163, 2.865, 19.525], [5.744, 2.902, 17.685], [0.582, 4.658, 21.365], [7.188, 9.853, 19.382], [0.583, 8.158, 21.364], [10.76, 9.907, 23.177], [9.613, 8.157, 22.757], [9.736, 10.031, 19.479], [7.28, 4.481, 17.456], [6.029, 6.324, 17.726], [2.22, 8.163, 17.533], [0.663, 9.792, 17.927], [4.361, 4.655, 22.755], [8.362, 1.157, 21.172], [10.314, 7.91, 18.421], [8.318, 2.909, 23.132], [8.363, 8.156, 21.173], [8.197, 0.841, 15.668], [5.205, 8.035, 17.061], [6.949, 2.908, 21.657], [1.984, 6.358, 19.477], [4.432, 9.983, 19.11], [4.435, 2.829, 19.233], [3.112, 1.158, 21.168], [5.834, 1.158, 21.365], [9.614, 1.156, 22.755], [0.583, 1.157, 21.361], [1.697, 6.409, 21.651], [3.513, 8.251, 19.07], [5.508, 2.906, 23.181], [6.95, 9.907, 21.654], [8.43, 1.03, 18.989], [5.836, 8.156, 21.364], [9.612, 4.657, 22.758], [8.317, 9.91, 23.13], [8.497, 8.326, 19.113], [3.109, 4.658, 21.17], [10.759, 6.408, 23.179], [3.012, 0.551, 15.701], [0.723, 3.161, 17.737], [9.679, 2.707, 18.893], [3.295, 9.399, 13.382], [1.464, 10.068, 15.961], [8.624, 6.862, 15.56], [9.387, 10.712, 17.187], [6.879, 4.235, 14.816], [7.903, 7.517, 17.264], [9.799, 3.525, 14.547], [8.71, 5.122, 14.84], [2.659, 2.499, 15.391], [10.478, 7.164, 15.858], [6.78, 10.027, 15.486], [10.458, 2.931, 16.18], [1.596, 1.304, 17.794], [5.741, 10.075, 17.689], [0.492, 6.147, 12.222], [9.587, 0.427, 14.303], [0.793, 8.683, 14.689]]}, "run_times": ["melt and quench of 2 cells with the learned potential PET-MAD, 64 runs (164 atoms): 2,127 to 5,883 s each on 4 vCPUs (AMD EPYC, Intel Xeon).", "r²SCAN relaxation, 125 runs (164 atoms): 100 to 627 s each on 16 vCPUs (AMD EPYC, Intel Xeon).", "HSE06 single point, 4 runs (164 atoms): 667 to 823 s each on 16 vCPUs (AMD EPYC, Intel Xeon)."]}